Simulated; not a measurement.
{"formula": "Ga2S3", "space_group": "P6_1", "property": "point defect", "of": {"defect": "Mg on Ga's site", "site": ["Ga", "6a", 0.0055, 0.3316, 0]}, "method": {"name": "r²SCAN supercell at one k-point, searched from several starting structures in PBEsol, corrected for its size, and set against HSE06's band edges", "program": "VASP 6.6.1, with our DFT code for the band edges and the permittivity, and pydefect 0.10.1 for the correction", "known_error": "Twenty-four acceptors' levels were 0.26 eV from measured ones on average, and mostly too deep, and localised holes were up to 0.8 eV too deep; formation energies were 0.5 eV off for Schottky and Frenkel pairs, nearly all in halides, and a like calculation of neutral oxygen vacancies was 0.8 eV off."}, "notes": ["Charges from +1 to −1 were calculated, in a supercell of 90 atoms whose images lie 11.2 Å apart. There, at one mean-value k-point, away from Γ, VASP relaxed twelve defect structures with PBEsol, and then, with r²SCAN, the best at each charge that the defect held. A relaxation stops, often at its first step in the second functional, once it is predicted to gain under 4 meV more in the first or 8 meV in the second, and that gain is counted. One that runs out of steps may have up to 50 meV left. The size correction (after Kumagai and Oba) uses a static permittivity of 8.5 to 10.9 by axis. Of two sites it is on the one that is lowest at a charge of −1, by 0.02 eV in PBEsol. Its other charges were started only there, and on another site its levels may differ.", "The remaining notes are on the crystal's structure and ground state.", "The gap in r²SCAN is typically 20 to 30% too narrow, by our tests."], "caution": "Some of these results are doubtful; see the notes after them.", "structure": {"cell": {"a": 6.477, "c": 18.14}, "sites": [["Ga", "6a", 0.0055, 0.3316, 0], ["Ga", "6a", 0.0183, 0.364, 0.6636], ["S", "6a", 0.0014, 0.3457, 0.872], ["S", "6a", 0.0149, 0.3337, 0.5363], ["S", "6a", 0.0138, 0.6744, 0.7113]], "relaxed_in": "r²SCAN", "starting_structure": "a calculated one from the Materials Cloud three-dimensional crystals database, as copied in the data set Massive Atomic Diversity"}, "values": {"host_band_gap_eV": 2.93, "stable_charges": [1, 0, -1], "transition_levels": [{"charges": "+1/0", "above_valence_band_eV": null, "below_conduction_band_eV": null}, {"charges": "0/-1", "above_valence_band_eV": 0.83, "below_conduction_band_eV": 2.09, "kind": "hole localised at the defect"}], "formation_energy_with_fermi_level_at_valence_band_top_eV": {"+1": 0.72, "0": 1.03, "-1": 1.87}, "formation_energy_with_fermi_level_in_mid_gap_eV": 0.4, "growth_for_these_energies": {"favours_the_defect": "most", "chemical_potentials_from_elements_at_0_K_eV": {"Mg": -3.52, "Ga": -2.03}, "in_equilibrium_with": ["elemental S", "solid MgGa₂S₄ from the Materials Project"]}, "unpaired_electrons": {"+1": 0, "0": 1, "-1": 0}, "capture_of_a_carrier": {"charge_before": 0, "captures": "electron", "zero_phonon_line_eV": 2.09, "relaxation_energy_eV": 0.58, "mean_phonon_energy_meV": 32, "huang_rhys_factor": 18.4, "classical_barrier_to_nonradiative_capture_eV": 0.98, "emission_peak_if_radiative_eV": 1.51, "emission_width_at_300_K_eV": 0.43}}, "ground_state": {"method": "r²SCAN", "program": "our DFT code", "energy_above_hull_meV_per_atom": 0, "magnetic_order": "none"}, "notes_on_the_results": {"notes": ["Aligned by the mean electrostatic potential, HSE06's valence-band top lies 0.42 eV below r²SCAN's, and its conduction-band bottom 0.20 eV above r²SCAN's, whose gap is 2.31 eV with the supercell's settings. Unless it is said below, a deep level stays put while those edges move, so its depth changes by that edge's shift.", "The level (+1/0) isn't settled, since if the localised hole comes out too deep, it comes out too near the valence band. The crossing (+1/−1) doesn't depend on that, and lies 0.57 eV above the valence-band top. At the level (0/−1) the hole is localised on a pair of S that were 3.77 Å apart. Its energy is taken from the orbital that it empties, in the distorted cell with that orbital filled, since r²SCAN would spread it out, and moves with the valence-band top from r²SCAN to HSE06.", "At a charge of −1, it has 4 S at 2.33 to 2.45 Å, where Ga had 4 S at 2.20 to 2.33 Å. At a charge of +1, it has 5 S at 2.41 to 2.88 Å, where Ga had 4 S at 2.20 to 2.33 Å, and lies 0.3 Å off the site, and one S atom has moved 1.1 Å off its site, and two S have formed a bond of 2.11 Å. At a charge of 0 the defect has the localised hole. It is shared by two S, which close from 3.77 to 3.13 Å and hold 55% and 25% of its orbital.", "At a charge of 0 the defect can capture an electron from the conduction-band bottom, which frees 2.09 eV. The atoms then move, by 4.4 amu^½ Å in mass-weighted distance, and give 0.58 eV to phonons, so the emission peaks at 1.51 eV. Of that relaxation, 0.09 eV is the correction for the cell's size, mostly for the ions' polarisation beyond it. The motion and its forces are only those within the cell. By the forces that set off that motion, the phonons' mean energy is 32 meV, and so the Huang–Rhys factor is 18. That makes the band 0.32 eV wide at half its height in the cold, and 0.43 eV at 300 K. The two states' parabolas cross 0.98 eV up, which is the classical barrier to capture without light. Any error in HSE06's gap passes into these energies. Stiff modes rule the phonons' mean energy, so the Huang–Rhys factor is a lower bound. In our tests in GaN, this method's emission peaks were 0.15 to 0.9 eV too low.", "These numbers aren't settled, and are only for information. Counted from the valence-band top, the runs put the level (+1/0) at 0.31 eV.", "With the Fermi level less than 1.06 eV below the conduction-band bottom its energy is below zero, so it would form until it had pushed the Fermi level back.", "The charge 0 is stable by only 0.26 eV, which is within this method's error, so it may not be stable at all. This Mg has no valence electron left to give once the defect's charge is −1, so at +1 the further holes are on the host's atoms. Only the nearest neighbours are listed, so longer bonds may be left out. HSE06 often makes so wide a gap too narrow, by a few tenths of an eV or, in the widest, by over 2 eV, so levels may lie further from one edge or both than is given, and one just inside the true gap may be missed. The edges' error also passes into the formation energies of charged states, and of those with a shallow or localised carrier."]}, "run_times": {"this_property": ["Our DFT code, r²SCAN single point (30 atoms, 32 k-points): 25 s on 4 vCPUs (AMD EPYC).", "Our DFT code, HSE06 single point with band energies (30 atoms, 32 k-points, bands at 2 k-points): 3.2 min on 32 vCPUs (AMD EPYC).", "Our DFT code, r²SCAN single point with band energies (30 atoms, 50 k-points, bands at 4 k-points): 13 s on 16 vCPUs (AMD EPYC).", "Our DFT code, r²SCAN DFPT Γ-point phonons, permittivity and Born charges with their ground state (30 atoms, 50 k-points, further k-points of its own for the field's response): 4.8 min on 16 vCPUs (AMD EPYC).", "pydefect, finite-size charge corrections, 18 runs: 2 to 3 s each on 4 vCPUs, summing to 43 s.", "Its runs, timed or not, include those on the perfect crystal, and any on an element, but not those behind its hull of competing phases."]}}